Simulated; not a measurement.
{"formula": "AuSn2", "space_group": "I4/mcm", "property": "plasma frequency and Fermi velocity", "method": {"name": "r²SCAN", "program": "The DFT code and BoltzTraP2 26.3.1", "known_error": "In our tests on 28 metals, its plasma frequencies missed the measured ones by 13% in the median and were mostly too high, most of all in the magnets Fe and FeSn, at 1.7 and 2.6 times the measured."}, "notes": ["BoltzTraP2 interpolated the bands from 349 irreducible k-points. The sums over the Fermi surface are at 300 K, without spin–orbit coupling. The plasma frequency is Drude's, unscreened. All electrons are taken to have one mean free path λ, which isn't calculated. Correlations that make electrons heavier are left out.", "The remaining notes are on the crystal's structure and ground state.", "r²SCAN puts grey tin, the reference for Sn, about 0.1 eV per atom too far below white tin, the metal (against the real difference in Mehl et al., arXiv:2010.07168). So a metal's formation energy can be about 0.1 eV too high for each Sn atom, as our fit to measured intermetallics also finds, with a wide scatter. That changes its energy above the hull only where elemental Sn is a competing phase."], "values": {"plasma_frequency_eV": 6.95, "rms_fermi_velocity_1e5_m_per_s": 11.6, "resistivity_times_mean_free_path_1e-16_ohm_m2": 12.3, "lowest_plasma_frequency_eV": 6.93, "highest_plasma_frequency_eV": 6.98, "resistivity_times_mean_free_path_along_best_axis_1e-16_ohm_m2": 12.3, "resistivity_times_mean_free_path_along_worst_axis_1e-16_ohm_m2": 12.4}, "structure": {"cell": {"a": 6.607, "c": 6.584}, "sites": [["Au", "4a", 0, 0, 0.25], ["Sn", "8h", 0.1634, 0.6634, 0]], "relaxed_in": "r²SCAN", "starting_structure": "a guess, made by putting other elements into another crystal's structure, and relaxing or resizing it with learned potentials"}, "ground_state": {"method": "r²SCAN", "program": "dft", "energy_above_hull_meV_per_atom": 139, "magnetic_order": "none"}, "notes_on_the_results": {"notes": ["The plasma frequency is 6.93 eV in the ab plane and 6.98 along c, with a root mean square of 6.95. On their own k-mesh, these sums have 0.33 states per eV and atom at the Fermi level.", "The resistivity times λ is 12.4 × 10⁻¹⁶ Ω m² in the ab plane and 12.3 along c, with a harmonic mean of 12.3.", "The remaining notes are on the crystal's structure and ground state.", "Another structure of this formula, a measured one (COD 7209398) in space group Pbca, lies 131 meV per atom below the crystal."]}, "run_times": {"this_property": ["r²SCAN single point with band energies, 2 runs (6 atoms, 7×7×7 k-mesh): 9 s (bands at 59 k-points) and 26 s (bands at 138 k-points) on 4 vCPUs (Intel Xeon).", "r²SCAN single point with band energies, 3 runs (6 atoms, 7×7×7 k-mesh): from 5 s (bands at 320 k-points) to 13 s (bands at 349 k-points) on 16 vCPUs, summing to 28 s.", "BoltzTraP2, band interpolation and Boltzmann transport, 3 runs (6 atoms, 6 bands): from 13 s (59 irreducible k-points) to 14 s (138 irreducible k-points) on 4 vCPUs (Intel Xeon), summing to 40 s.", "Together these used 12 vCPU-minutes."]}}